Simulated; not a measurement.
{"formula": "Sc3NbMn8", "space_group": "P1", "property": "electric field gradients and quadrupole couplings", "method": {"name": "r²SCAN", "program": "dft", "known_error": "In our tests on 74 crystals, none a known magnet or with a U, 83 quadrupole couplings lay typically 10% from the measured ones, but small ones can be far off, and in four salts with nearly degenerate d orbitals Fe's Mössbauer splittings were mostly 1.6 to 3 times too large."}, "notes": ["The gradients are for atoms at rest. Vzz is the tensor's principal value of largest size. A coupling is the size of eQVzz/h, for the isotope's tabulated quadrupole moment Q (Stone, IAEA, INDC(NDS)-0833, 2021). A site's number counts its element's sites in the structure's order.", "The gradients are those of the magnetic state, whose order, uneven filling of the orbitals or slight distortion can give a site a gradient or an asymmetry that the structure's symmetry forbids. Where it makes a site's atoms differ, the largest is given. An NQR line leaves out the hyperfine field of that order, which would split it.", "The remaining notes are on the crystal's structure and ground state.", "r²SCAN can give a metal moments that are too large, or that the real one lacks, and can choose the wrong order.", "r²SCAN's large moments on Mn made several metals' volumes over 5% too large in our tests."], "caution": "Some of these results are doubtful; see the notes after them.", "values": {"sites": {"Sc1": {"Vzz_1e21_V_per_m2": -0.41, "asymmetry": 0.79, "isotope": "45Sc", "quadrupole_coupling_size_MHz": 2.2, "highest_NQR_line_MHz": 0.441}, "Sc2": {"Vzz_1e21_V_per_m2": 0.93, "asymmetry": 0.38, "isotope": "45Sc", "quadrupole_coupling_size_MHz": 4.92, "highest_NQR_line_MHz": 1.04}, "Sc3": {"Vzz_1e21_V_per_m2": 0.83, "asymmetry": 0.31, "isotope": "45Sc", "quadrupole_coupling_size_MHz": 4.44, "highest_NQR_line_MHz": 0.942}, "Nb": {"Vzz_1e21_V_per_m2": 1.22, "asymmetry": 0.89, "Vzz_axis": "at 57° to its shortest bond (to Mn)", "isotope": "93Nb", "quadrupole_coupling_size_MHz": 9.44, "highest_NQR_line_MHz": 1.47}, "Mn1": {"Vzz_1e21_V_per_m2": -1.48, "asymmetry": 0.53, "isotope": "55Mn", "quadrupole_coupling_size_MHz": 11.8, "highest_NQR_line_MHz": 3.37}, "Mn2": {"Vzz_1e21_V_per_m2": 1.37, "asymmetry": 0.84, "isotope": "55Mn", "quadrupole_coupling_size_MHz": 10.9, "highest_NQR_line_MHz": 2.97}, "Mn3": {"Vzz_1e21_V_per_m2": -2.57, "asymmetry": 0.16, "isotope": "55Mn", "quadrupole_coupling_size_MHz": 20.5, "highest_NQR_line_MHz": 6.13}, "Mn4": {"Vzz_1e21_V_per_m2": 1.23, "asymmetry": 0.42, "isotope": "55Mn", "quadrupole_coupling_size_MHz": 9.83, "highest_NQR_line_MHz": 2.85}, "Mn5": {"Vzz_1e21_V_per_m2": 1.37, "asymmetry": 0.51, "isotope": "55Mn", "quadrupole_coupling_size_MHz": 10.9, "highest_NQR_line_MHz": 3.13}, "Mn6": {"Vzz_1e21_V_per_m2": 1.35, "asymmetry": 0.36, "isotope": "55Mn", "quadrupole_coupling_size_MHz": 10.8, "highest_NQR_line_MHz": 3.16}, "Mn7": {"Vzz_1e21_V_per_m2": 1.99, "asymmetry": 0.64, "isotope": "55Mn", "quadrupole_coupling_size_MHz": 15.9, "highest_NQR_line_MHz": 4.45}, "Mn8": {"Vzz_1e21_V_per_m2": 1.14, "asymmetry": 0.68, "isotope": "55Mn", "quadrupole_coupling_size_MHz": 9.13, "highest_NQR_line_MHz": 2.55}}}, "structure": {"cell": {"a": 5.166, "b": 5.177, "c": 8.929, "alpha": 89.28, "beta": 73.41, "gamma": 60.17}, "sites": [["Sc", "1a", 0, 0, 0], ["Sc", "1a", 0.0256, 0.4927, 0.5111], ["Sc", "1a", 0.7519, 0.1273, 0.3786], ["Nb", "1a", 0.7977, 0.6081, 0.8803], ["Mn", "1a", 0.371, 0.0554, 0.1857], ["Mn", "1a", 0.387, 0.5677, 0.1811], ["Mn", "1a", 0.3901, 0.8088, 0.4421], ["Mn", "1a", 0.3905, 0.3122, 0.9409], ["Mn", "1a", 0.3984, 0.0461, 0.7044], ["Mn", "1a", 0.4036, 0.559, 0.6956], ["Mn", "1a", 0.886, 0.5575, 0.1908], ["Mn", "1a", 0.8933, 0.0659, 0.6935]], "relaxed_in": "r²SCAN", "starting_structure": "a calculated one from the Alexandria database"}, "ground_state": {"method": "r²SCAN", "program": "dft", "energy_above_hull_meV_per_atom": 22, "magnetic_order": "antiferromagnetic"}, "notes_on_the_results": {"notes": ["By Löwdin's projections, Nb's d orbitals hold 4.61 electrons, and dxy + dx²−y² − (dxz + dyz)/2 − dz² is −0.04, with z along the axis of Vzz. These counts move charge from anions to cations, so they compare only between sites with like neighbours, and to about 0.03 electron. A positive imbalance makes Vzz more positive, but uneven p orbitals, which aren't counted, often outweigh it.", "At Sc1, Sc2, Sc3, Mn1, Mn2, Mn3, Mn4, Mn5, Mn6, Mn7 and Mn8, a coarser mesh of k-points may change the gradient by up to a quarter, or by 0.04 × 10²¹ V/m² where it is small.", "Where the asymmetry is near 1, Vzz's sign and axis say little.", "The remaining notes are on the crystal's structure and ground state.", "The crystal's relaxation began in space group R3m with 12 atoms in the primitive cell, and didn't keep that symmetry."]}, "run_times": {"this_property": ["r²SCAN single point with electric field gradients (24 atoms, 490 k-points, spin-polarised): 6.8 min on 32 vCPUs (AMD EPYC).", "r²SCAN single point with electric field gradients (24 atoms, 240 k-points, spin-polarised): 5.3 min on 16 vCPUs (AMD EPYC).", "r²SCAN single point (24 atoms, 250 k-points, spin-polarised): 7.5 min on 16 vCPUs (AMD EPYC).", "Together these used 7.0 vCPU-hours."]}}